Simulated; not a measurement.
{"formula": "Ba2CaPd3O6", "space_group": "Fmmm", "property": "vacancy", "of": {"defect": "O vacancy", "site": ["O", "32p", 0.1875, 0.1171, 0.3986], "charge": 0}, "method": {"name": "r²SCAN supercell, relaxed in a fixed cell", "program": "dft", "known_error": "In 25 pure metals the vacancy's energy was 0.3 eV from the measured one on average and up to 1.1 eV off, and O's in twelve oxides 0.8 eV and up to 1.9; no alloy or metallic compound was checked, and of magnetic compounds only two oxides, whose O vacancies were 0.3 and 0.9 eV too high."}, "notes": ["It is in a supercell of 96 atoms that repeats every 11.5 Å.", "In the compound the chemical potential of O is at most its element's, and wherever it is lower, the vacancy costs less by as much.", "Only the neutral defect was calculated, though in a crystal with a gap a charged one may cost less.", "An element's sites are numbered in the order in which the structure lists them.", "The remaining notes are on the crystal's structure and ground state.", "In our tests on compounds of Rh, Ir, Pd, Pt or Au with oxygen or a halogen, the gap in r²SCAN was typically 30 to 50% narrower than HSE06's, which may itself be too wide."], "values": {"formation_energy_with_its_atom_put_in_its_element_eV": 3.11, "the_same_with_no_atom_moved_eV": 3.58, "element_as": "O₂ molecules", "change_of_net_moment_muB": 0.0}, "structure": {"cell": {"a": 8.768, "b": 11.472, "c": 15.015}, "sites": [["Ba", "8f", 0.25, 0.25, 0.25], ["Ba", "8h", 0, 0.2319, 0], ["Ca", "8i", 0, 0, 0.3291], ["Pd", "8g", 0.3257, 0, 0], ["Pd", "16n", 0.1584, 0, 0.1516], ["O", "16m", 0, 0.1175, 0.1947], ["O", "32p", 0.1875, 0.1171, 0.3986]], "relaxed_in": "r²SCAN", "starting_structure": "a measured one from the Crystallography Open Database"}, "ground_state": {"method": "r²SCAN", "program": "dft", "energy_above_hull_meV_per_atom": 0, "magnetic_order": "none"}, "notes_on_the_results": {"notes": ["Of the sites that DFT relaxed, the cheapest is O2.", "Relaxing moves the nearest atoms: 2 Pd by 0.08 Å inwards on average; 1 Ca by 0.07 Å outwards. The only distance that shortens by 0.4 Å or more, to under 3.6 Å, is Ba–O, from 3.40 to 3.00 Å.", "The crystal's gap in r²SCAN is 1.71 eV, and the vacancy leaves 2.0 empty states in it, about 1.4 eV above the valence band. Its filled levels lie in the valence band or near it, so any electrons that it frees lie that low, which doesn't rule out a deep donor.", "A learned potential (PET-OMat) gave DFT its first guesses, and found no other low minimum by pushing the atoms around this vacancy. From the undistorted crystal, DFT reached the same energy. Also relaxed: O1, 0.10 eV higher (its largest move is Ba's 0.15 Å)."]}, "run_times": {"this_property": ["The learned potential PET-OMat, relaxations of a supercell with a vacancy (95 atoms, 2 defect positions): 44 s on 16 vCPUs (AMD EPYC).", "r²SCAN relaxation in a fixed cell, 4 runs (4 k-points): from 44 s (95 atoms, 6 steps) to 1.9 min (95 atoms, 8 steps) on 16 vCPUs (Intel Xeon), summing to 5.8 min.", "r²SCAN single point, 10 runs (95 atoms): from 14 s (4 k-points) to 2.8 min (4 k-points, spin-polarised) on 16 vCPUs, summing to 13 min.", "r²SCAN single point, 2 runs (24 atoms): 13 s (16 k-points) and 24 s (64 k-points) on 4 vCPUs (Intel Xeon).", "Together these used 5.3 vCPU-hours.", "Its runs, timed or not, include those on the perfect crystal, but not any shared ones behind its element's energy."]}}